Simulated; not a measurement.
{"formula": "Pd7GeSb2", "space_group": "I4/mmm", "property": "relaxed structure and formation energy", "method": {"name": "r²SCAN", "program": "dft", "known_error": "On compounds other than oxides and halides in our tests, it missed measured formation enthalpies by 0.06 eV per atom and volumes by 1.6% on average. Its competing phases and elements may have used any of our builds. Put on one zero, their energies agreed within 0.13 meV per atom in nine of ten, but about one magnetic run in fifty ended in another state."}, "notes": ["A learned potential took the relaxation's first steps, and DFT finished it. No distortion of lower symmetry was looked for, except any that an order of spins or orbitals brings, so the crystal may be unstable against one.", "The values with spin–orbit coupling rest on a further run, with no atom moved. All the others leave it out.", "The hull is built from a list of measured and predicted phases of these elements, in the same method. Most of those were relaxed by a learned potential and then loosely by DFT, which in a few left the potential's cell as it was.", "In our tests the cohesive energies of 22 transition metals missed by 0.4 eV per atom on average, and a compound carries its elements' errors in proportion.", "The states at the Fermi level are averaged over about 0.1 eV.", "A label such as Pd1 counts that element's sites, in the structure's order.", "The formation energy is relative to fcc Pd (ferromagnetic in r²SCAN, unlike the real metal; the moments lower that metal by about 10 meV per Pd atom), diamond Ge and rhombohedral Sb.", "Our list of phases has no other structure of this formula, so none was compared."], "structure": {"cell": {"a": 3.967, "c": 22.135}, "sites": [["Pd", "2a", 0, 0, 0], ["Pd", "4d", 0, 0.5, 0.25], ["Pd", "8g", 0, 0.5, 0.086], ["Ge", "2b", 0, 0, 0.5], ["Sb", "4e", 0, 0, 0.1668]], "relaxed_in": "r²SCAN", "before_relaxation": {"source": "a calculated one from the Alexandria database", "space_group": "I4/mmm", "cell": {"a": 3.992, "c": 22.393}, "sites": [["Pd", "2a", 0, 0, 0], ["Pd", "4d", 0, 0.5, 0.25], ["Pd", "8g", 0, 0.5, 0.0867], ["Ge", "2b", 0, 0, 0.5], ["Sb", "4e", 0, 0, 0.1672]]}}, "values": {"formation_energy_eV_per_atom": -0.378, "energy_above_hull_meV_per_atom": 93, "cohesive_energy_eV_per_atom": 4.14, "band_gap_eV": 0.0, "states_at_fermi_level_per_eV_per_atom": 0.23, "unenhanced_sommerfeld_coefficient_mJ_per_K2_per_mol_of_atoms": 0.54, "density_g_per_cm3": 10.12, "volume_Å3_per_atom": 17.41, "magnetic_order": "none", "formation_energy_with_spin_orbit_eV_per_atom": -0.371, "band_gap_with_spin_orbit_eV": 0.0, "states_at_fermi_level_with_spin_orbit_per_eV_per_atom": 0.23, "dimensions_of_bonding": 3, "is_polar": false, "nearest_neighbours_Å": {"Pd–Sb": 2.67, "Pd–Ge": 2.75, "Pd–Pd": 2.75}, "neighbours": {"Pd1": "8 Pd at 2.75 Å and 4 Ge at 2.80 Å [cuboctahedron]", "Pd2": "4 Sb at 2.71 Å and 4 Pd at 2.80 Å", "Pd3": "2 Sb at 2.67 Å, 6 Pd (2 at 2.75 and 4 at 2.80 Å) and 2 Ge at 2.75 Å", "Ge": "12 Pd (8 at 2.75 and 4 at 2.80 Å) [cuboctahedron]", "Sb": "8 Pd (4 at 2.67 and 4 at 2.71 Å) [distorted cube]"}, "shortest_distances_of_other_pairs_Å": {"Ge–Ge": 3.97, "Sb–Sb": 3.97}, "lowest_mixture_of_other_formulas": [{"formula": "Pd8Sb3", "space_group": "R-3c", "share_of_atoms": 0.55, "formation_energy_eV_per_atom": -0.45, "structure_is_from": "the Materials Project"}, {"formula": "Pd2Ge", "space_group": "P-62m", "share_of_atoms": 0.3, "formation_energy_eV_per_atom": -0.522, "structure_is_from": "the Materials Project"}, {"formula": "Pd2Sb", "space_group": "Cmc2_1", "share_of_atoms": 0.15, "formation_energy_eV_per_atom": -0.446, "structure_is_from": "the Materials Project"}], "energy_above_that_mixture_meV_per_atom": 93}, "notes_on_the_results": {"notes": ["No lower state came from starting with parallel spins.", "Its electrons could fill whole bands, but these overlap the next by at least 1.43 eV."]}, "run_times": {"relaxation_and_ground_state": ["The learned potential PET-MAD, first guess at the structure, which DFT may not use (10 atoms): 17 s on 4 vCPUs (AMD EPYC).", "r²SCAN single point, 5 runs (10 atoms): from 13 s (243 k-points, light settings) to 31 s (675 k-points) on 4 vCPUs (Intel Xeon), summing to 98 s.", "r²SCAN relaxation (10 atoms, 256 k-points, 5 steps): 23 s on 16 vCPUs (Intel Xeon).", "r²SCAN single point with band energies (10 atoms, 256 k-points, bands at 119 k-points): 14 s on 16 vCPUs (Intel Xeon).", "r²SCAN single point with density of states (10 atoms, 144 k-points, 1,152-point k-mesh for the density of states): 29 s on 4 vCPUs (Intel Xeon).", "r²SCAN+SOC single point with density of states (10 atoms, 144 k-points, 1,152-point k-mesh for the density of states): 42 s on 16 vCPUs (Intel Xeon).", "Together these used 31 vCPU-minutes."]}}